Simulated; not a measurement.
{"formula": "LaNiAu2", "space_group": "Cmcm", "property": "plasma frequency and Fermi velocity", "method": {"name": "r²SCAN", "program": "The DFT code and BoltzTraP2 26.3.1", "known_error": "In our tests on 28 metals, its plasma frequencies missed the measured ones by 13% in the median and were mostly too high, most of all in the magnets Fe and FeSn, at 1.7 and 2.6 times the measured."}, "notes": ["BoltzTraP2 interpolated the bands from 1540 irreducible k-points. The sums over the Fermi surface are at 300 K, without spin–orbit coupling. The plasma frequency is Drude's, unscreened. All electrons are taken to have one mean free path λ, which isn't calculated. Correlations that make electrons heavier are left out."], "values": {"plasma_frequency_eV": 3.83, "rms_fermi_velocity_1e5_m_per_s": 4.69, "resistivity_times_mean_free_path_1e-16_ohm_m2": 16.5, "lowest_plasma_frequency_eV": 2.74, "highest_plasma_frequency_eV": 4.29, "resistivity_times_mean_free_path_along_best_axis_1e-16_ohm_m2": 13.5, "resistivity_times_mean_free_path_along_worst_axis_1e-16_ohm_m2": 30.4}, "structure": {"cell": {"a": 4.227, "b": 9.902, "c": 7.532}, "sites": [["La", "4c", 0, 0.064, 0.25], ["Ni", "4c", 0, 0.7791, 0.25], ["Au", "8f", 0, 0.3537, 0.0563]], "relaxed_in": "r²SCAN", "starting_structure": "a calculated one, made by putting other elements into a structure from the Materials Project or the Crystallography Open Database and relaxing it with the learned potential PET-OMat"}, "ground_state": {"method": "r²SCAN", "program": "dft", "energy_above_hull_meV_per_atom": 45, "magnetic_order": "none"}, "notes_on_the_results": {"notes": ["The plasma frequency is 4.29 eV along c, 4.26 along a and 2.74 along b, with a root mean square of 3.83. On their own k-mesh, these sums have 0.50 states per eV and atom at the Fermi level.", "The resistivity times λ is 13.5 × 10⁻¹⁶ Ω m² along c, 13.5 along a and 30.4 along b, with a harmonic mean of 16.5."]}, "run_times": {"this_property": ["r²SCAN single point with band energies (8 atoms, 288 k-points, bands at 90 k-points): 21 s on 4 vCPUs (AMD EPYC).", "r²SCAN single point with band energies, 7 runs (8 atoms, 288 k-points): from 12 s (bands at 228 k-points) to 23 s (bands at 320 k-points) on 16 vCPUs (AMD EPYC), summing to 2.0 min.", "BoltzTraP2, band interpolation and Boltzmann transport, 4 runs (8 atoms, 6 bands): from 5 s (90 irreducible k-points) to 17 s (1,540 irreducible k-points) on 4 vCPUs (AMD EPYC), summing to 34 s.", "Together these used 35 vCPU-minutes."]}}